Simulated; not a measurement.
{"series": "Core levels after a step on α-cristobalite SiO₂(101) with 4.9 single silanols per nm²: first HfCp(NMe₂)₃ binds at O–H and loses NMe₂ as HNMe₂; and in this step HY replaces the grafted group's NMe₂ with Y, releasing HNMe₂", "what_changes": "the molecule HY", "about": "These values are gathered from the members' own records, and the series may have further members that aren't given here. A pair of members is compared in the methods that have both. The methods disagree on it if two put it in opposite orders, each by more than any stated margin, and it's otherwise too close to tell if one is within that margin. Signs are counted likewise. A percentage is null where the mean size is within the margin. Agreement between methods doesn't show that they're right.", "quantities": [{"quantity": "Hf 4f7/2 binding energy from the clean face's vacuum level, in eV", "methods_and_checks": ["Plane-wave PAW DFT in VASP 6.6.1, as the difference of total energies with and without a core hole, corrected on a surface for the hole's periodic images. Each functional takes the same structure, which r²SCAN+rVV10 in our DFT code relaxed, mostly from a learned potential's proposal. Each element's binding energies are tied to one measured line, so the functionals' agreement on their size shows little, and it's their changes between members that test them. The runs have a frozen core, and on our test molecules r²SCAN's 2p shifts of Al, Si, P and S were on average 6 to 7% larger than all-electron PySCF's, by up to 0.6 eV, and some metals' were off by as large a share or more. A small shift whose initial- and final-state parts nearly cancel can be off by a larger one. A member with unlike atoms of an element gives the sort that its note names. Unless the quantity names an element, that atom can be of another element from one member to the next, as the one that binds comes first. Outside metals each face has its own zero, its vacuum level, so a change of binding energy between faces includes that of their potentials, and spectra wouldn't show it as it stands. Members can differ in their site and coverage, and their own records have the known errors."], "members": [{"member": "HCOOH", "note": "4f7/2 of Hf in C8H12HfNO2, bonded to N, 2 O and 5 C, and to O of the surface; its sort is unchecked against measurements", "r²SCAN": 21.68, "HSE06": 21.62, "PBEsol": 21.35}, {"member": "H₂", "note": "4f7/2 of Hf in C7H12HfN, bonded to H, N and 5 C, and to O of the surface; its own record has a doubt; its sort is unchecked against measurements", "r²SCAN": 21.55, "HSE06": 21.47, "PBEsol": 21.27}, {"member": "H₂O", "note": "4f7/2 of Hf in C7H12HfNO, bonded to O, N and 5 C, and to O of the surface; its sort is unchecked against measurements", "r²SCAN": 21.77, "HSE06": 21.71, "PBEsol": 21.46}, {"member": "H₂O₂", "note": "4f7/2 of Hf in C7H12HfNO2, bonded to 2 O, N and 5 C, and to O of the surface; its sort is unchecked against measurements", "r²SCAN": 21.42, "HSE06": 21.38, "PBEsol": 21.1}, {"member": "H₂S", "note": "4f7/2 of Hf in C7H12HfNS, bonded to N, 5 C and S, and to O of the surface; its sort is unchecked against measurements", "r²SCAN": 21.68, "HSE06": 21.62, "PBEsol": 21.37}, {"member": "MeOH", "note": "4f7/2 of Hf in C8H14HfNO, bonded to O, N and 5 C, and to O of the surface; its sort is unchecked against measurements", "r²SCAN": 21.55, "HSE06": 21.51, "PBEsol": 21.23}, {"member": "NH₃", "note": "4f7/2 of Hf in C7H13HfN2, bonded to 2 N and 5 C, and to O of the surface; its own record has a doubt; its sort is unchecked against measurements", "r²SCAN": 21.72, "HSE06": 21.66, "PBEsol": 21.42}, {"member": "N₂H₄", "note": "4f7/2 of Hf in C7H14HfN3, bonded to 3 N and 5 C, and to O of the surface; its sort is unchecked against measurements", "r²SCAN": 21.67, "HSE06": 21.61, "PBEsol": 21.34}, {"member": "iPrOH", "note": "4f7/2 of Hf in C10H18HfNO, bonded to O, N and 5 C, and to O of the surface; its sort is unchecked against measurements", "r²SCAN": 21.48, "HSE06": 21.44, "PBEsol": 21.17}], "agreement": {"margin": 0.1, "all methods": {"on_each_member's_sign": {"agree": 9, "disagree": 0}, "on_each_pair's_order": {"agree": 17, "disagree": 0, "too_close_to_tell": 19}}, "HSE06 against r²SCAN": {"on_each_member's_sign": {"agree": 9, "disagree": 0}, "on_each_pair's_order": {"agree": 20, "disagree": 0, "too_close_to_tell": 16}, "mean_difference": -0.0556, "mean_absolute_difference_as_percent_of_the_mean_size": 0.3, "mean_absolute_difference_in_changes_between_members_as_percent_of_their_mean_size": 10.4}, "PBEsol against r²SCAN": {"on_each_member's_sign": {"agree": 9, "disagree": 0}, "on_each_pair's_order": {"agree": 19, "disagree": 0, "too_close_to_tell": 17}, "mean_difference": -0.312, "mean_absolute_difference_as_percent_of_the_mean_size": 1.4, "mean_absolute_difference_in_changes_between_members_as_percent_of_their_mean_size": 12.7}}}, {"quantity": "O 1s binding energy from the clean face's vacuum level, in eV", "methods_and_checks": ["Plane-wave PAW DFT in VASP 6.6.1, as the difference of total energies with and without a core hole, corrected on a surface for the hole's periodic images. Each functional takes the same structure, which r²SCAN+rVV10 in our DFT code relaxed, mostly from a learned potential's proposal. Each element's binding energies are tied to one measured line, so the functionals' agreement on their size shows little, and it's their changes between members that test them. The runs have a frozen core, and on our test molecules r²SCAN's 2p shifts of Al, Si, P and S were on average 6 to 7% larger than all-electron PySCF's, by up to 0.6 eV, and some metals' were off by as large a share or more. A small shift whose initial- and final-state parts nearly cancel can be off by a larger one. A member with unlike atoms of an element gives the sort that its note names. Unless the quantity names an element, that atom can be of another element from one member to the next, as the one that binds comes first. Outside metals each face has its own zero, its vacuum level, so a change of binding energy between faces includes that of their potentials, and spectra wouldn't show it as it stands. Members can differ in their site and coverage, and their own records have the known errors."], "members": [{"member": "HCOOH", "note": "1s of O in C8H12HfNO2, bonded to C and Hf; its sort is unchecked against measurements", "r²SCAN": 538.02, "HSE06": 538.01, "PBEsol": 538.04}, {"member": "H₂O", "note": "1s of O in C7H12HfNO, bonded to H and Hf; its sort is unchecked against measurements", "r²SCAN": 537.29, "HSE06": 537.25, "PBEsol": 537.33}, {"member": "H₂O₂", "note": "1s of O in C7H12HfNO2, bonded to H, O and Hf; its own record has a doubt; its sort is unchecked against measurements. Its energy was slow to settle, probably as electrons drifted into a level that the hole pulls down, so every functional's value may include some or all of that transfer.", "HSE06": 538.96, "PBEsol": 538.9}, {"member": "MeOH", "note": "1s of O in C8H14HfNO, bonded to C and Hf; its sort is unchecked against measurements", "r²SCAN": 537.28, "HSE06": 537.25, "PBEsol": 537.41}, {"member": "iPrOH", "note": "1s of O in C10H18HfNO, bonded to C and Hf; its sort is unchecked against measurements", "r²SCAN": 536.87, "HSE06": 536.83, "PBEsol": 537.0}]}, {"quantity": "N 1s binding energy from the clean face's vacuum level, in eV", "methods_and_checks": ["Plane-wave PAW DFT in VASP 6.6.1, as the difference of total energies with and without a core hole, corrected on a surface for the hole's periodic images. Each functional takes the same structure, which r²SCAN+rVV10 in our DFT code relaxed, mostly from a learned potential's proposal. Each element's binding energies are tied to one measured line, so the functionals' agreement on their size shows little, and it's their changes between members that test them. The runs have a frozen core, and on our test molecules r²SCAN's 2p shifts of Al, Si, P and S were on average 6 to 7% larger than all-electron PySCF's, by up to 0.6 eV, and some metals' were off by as large a share or more. A small shift whose initial- and final-state parts nearly cancel can be off by a larger one. A member with unlike atoms of an element gives the sort that its note names. Unless the quantity names an element, that atom can be of another element from one member to the next, as the one that binds comes first. Outside metals each face has its own zero, its vacuum level, so a change of binding energy between faces includes that of their potentials, and spectra wouldn't show it as it stands. Members can differ in their site and coverage, and their own records have the known errors."], "members": [{"member": "HCOOH", "note": "1s of N in C8H12HfNO2, bonded to 2 C and Hf; its sort is unchecked against measurements", "r²SCAN": 403.18, "HSE06": 403.19, "PBEsol": 403.35}, {"member": "H₂", "note": "1s of N in C7H12HfN, bonded to 2 C and Hf; its own record has a doubt; its sort is unchecked against measurements", "r²SCAN": 403.74, "HSE06": 403.77, "PBEsol": 403.92}, {"member": "H₂O", "note": "1s of N in C7H12HfNO, bonded to 2 C and Hf; its sort is unchecked against measurements", "r²SCAN": 403.48, "HSE06": 403.51, "PBEsol": 403.65}, {"member": "H₂O₂", "note": "1s of N in C7H12HfNO2, bonded to 2 C and Hf; its sort is unchecked against measurements", "r²SCAN": 403.22, "HSE06": 403.27, "PBEsol": 403.4}, {"member": "H₂S", "note": "1s of N in C7H12HfNS, bonded to 2 C and Hf; its sort is unchecked against measurements", "r²SCAN": 403.42, "HSE06": 403.46, "PBEsol": 403.6}, {"member": "MeOH", "note": "1s of N in C8H14HfNO, bonded to 2 C and Hf; its sort is unchecked against measurements", "r²SCAN": 403.2, "HSE06": 403.22, "PBEsol": 403.36}, {"member": "NH₃", "note": "1s of N in C7H13HfN2, bonded to 2 H and Hf; its own record has a doubt; its sort is unchecked against measurements", "r²SCAN": 403.8, "HSE06": 403.82, "PBEsol": 403.85}, {"member": "N₂H₄", "note": "1s of N in C7H14HfN3, bonded to H, N and Hf; its sort is unchecked against measurements", "r²SCAN": 404.56, "HSE06": 404.62, "PBEsol": 404.66}, {"member": "iPrOH", "note": "1s of N in C10H18HfNO, bonded to 2 C and Hf; its sort is unchecked against measurements", "r²SCAN": 403.18, "HSE06": 403.22, "PBEsol": 403.34}], "agreement": {"margin": 0.1, "all methods": {"on_each_member's_sign": {"agree": 9, "disagree": 0}, "on_each_pair's_order": {"agree": 28, "disagree": 0, "too_close_to_tell": 8}}, "HSE06 against r²SCAN": {"on_each_member's_sign": {"agree": 9, "disagree": 0}, "on_each_pair's_order": {"agree": 28, "disagree": 0, "too_close_to_tell": 8}, "mean_difference": 0.0333, "mean_absolute_difference_as_percent_of_the_mean_size": 0.0, "mean_absolute_difference_in_changes_between_members_as_percent_of_their_mean_size": 3.9}, "PBEsol against r²SCAN": {"on_each_member's_sign": {"agree": 9, "disagree": 0}, "on_each_pair's_order": {"agree": 28, "disagree": 0, "too_close_to_tell": 8}, "mean_difference": 0.15, "mean_absolute_difference_as_percent_of_the_mean_size": 0.0, "mean_absolute_difference_in_changes_between_members_as_percent_of_their_mean_size": 9.3}}}, {"quantity": "C 1s binding energy from the clean face's vacuum level, in eV", "methods_and_checks": ["Plane-wave PAW DFT in VASP 6.6.1, as the difference of total energies with and without a core hole, corrected on a surface for the hole's periodic images. Each functional takes the same structure, which r²SCAN+rVV10 in our DFT code relaxed, mostly from a learned potential's proposal. Each element's binding energies are tied to one measured line, so the functionals' agreement on their size shows little, and it's their changes between members that test them. The runs have a frozen core, and on our test molecules r²SCAN's 2p shifts of Al, Si, P and S were on average 6 to 7% larger than all-electron PySCF's, by up to 0.6 eV, and some metals' were off by as large a share or more. A small shift whose initial- and final-state parts nearly cancel can be off by a larger one. A member with unlike atoms of an element gives the sort that its note names. Unless the quantity names an element, that atom can be of another element from one member to the next, as the one that binds comes first. Outside metals each face has its own zero, its vacuum level, so a change of binding energy between faces includes that of their potentials, and spectra wouldn't show it as it stands. Members can differ in their site and coverage, and their own records have the known errors."], "members": [{"member": "HCOOH", "note": "1s of C in C8H12HfNO2, bonded to 3 H and N; its sort is unchecked against measurements", "r²SCAN": 290.89, "HSE06": 290.89, "PBEsol": 290.85}, {"member": "H₂", "note": "1s of C in C7H12HfN, bonded to 3 H and N; the mean of 1 at 291.00 and 1 at 291.41 in r²SCAN; its own record has a doubt; its sort is unchecked against measurements", "r²SCAN": 291.21, "HSE06": 291.22, "PBEsol": 291.16}, {"member": "H₂O", "note": "1s of C in C7H12HfNO, bonded to H, 2 C and Hf; its sort is unchecked against measurements", "r²SCAN": 290.28, "HSE06": 290.39, "PBEsol": 290.31}, {"member": "H₂O₂", "note": "1s of C in C7H12HfNO2, bonded to H, 2 C and Hf; its sort is unchecked against measurements", "r²SCAN": 289.97, "HSE06": 290.07, "PBEsol": 290.01}, {"member": "H₂S", "note": "1s of C in C7H12HfNS, bonded to 3 H and N; its sort is unchecked against measurements", "r²SCAN": 291.04, "HSE06": 291.05, "PBEsol": 291.0}, {"member": "MeOH", "note": "1s of C in C8H14HfNO, bonded to 3 H and N; its sort is unchecked against measurements", "r²SCAN": 290.89, "HSE06": 290.91, "PBEsol": 290.84}, {"member": "NH₃", "note": "1s of C in C7H13HfN2, bonded to 3 H and N; its own record has a doubt; its sort is unchecked against measurements", "r²SCAN": 291.2, "HSE06": 291.22, "PBEsol": 291.16}, {"member": "N₂H₄", "note": "1s of C in C7H14HfN3, bonded to H, 2 C and Hf; its sort is unchecked against measurements", "r²SCAN": 290.52, "HSE06": 290.63, "PBEsol": 290.54}, {"member": "iPrOH", "note": "1s of C in C10H18HfNO, bonded to 3 H and N; its sort is unchecked against measurements", "r²SCAN": 290.87, "HSE06": 290.89, "PBEsol": 290.81}], "agreement": {"margin": 0.1, "all methods": {"on_each_member's_sign": {"agree": 9, "disagree": 0}, "on_each_pair's_order": {"agree": 32, "disagree": 0, "too_close_to_tell": 4}}, "HSE06 against r²SCAN": {"on_each_member's_sign": {"agree": 9, "disagree": 0}, "on_each_pair's_order": {"agree": 32, "disagree": 0, "too_close_to_tell": 4}, "mean_difference": 0.0444, "mean_absolute_difference_as_percent_of_the_mean_size": 0.0, "mean_absolute_difference_in_changes_between_members_as_percent_of_their_mean_size": 10.5}, "PBEsol against r²SCAN": {"on_each_member's_sign": {"agree": 9, "disagree": 0}, "on_each_pair's_order": {"agree": 32, "disagree": 0, "too_close_to_tell": 4}, "mean_difference": -0.0211, "mean_absolute_difference_as_percent_of_the_mean_size": 0.0, "mean_absolute_difference_in_changes_between_members_as_percent_of_their_mean_size": 8.9}}}, {"quantity": "shift from the substrate's own line, of a surface atom that the species has changed, in eV", "methods_and_checks": ["Plane-wave PAW DFT in VASP 6.6.1, as the difference of total energies with and without a core hole, corrected on a surface for the hole's periodic images. Each functional takes the same structure, which r²SCAN+rVV10 in our DFT code relaxed, mostly from a learned potential's proposal. Each element's binding energies are tied to one measured line, so the functionals' agreement on their size shows little, and it's their changes between members that test them. The runs have a frozen core, and on our test molecules r²SCAN's 2p shifts of Al, Si, P and S were on average 6 to 7% larger than all-electron PySCF's, by up to 0.6 eV, and some metals' were off by as large a share or more. A small shift whose initial- and final-state parts nearly cancel can be off by a larger one. A member with unlike atoms of an element gives the sort that its note names. Unless the quantity names an element, that atom can be of another element from one member to the next, as the one that binds comes first. Outside metals each face has its own zero, its vacuum level, so a change of binding energy between faces includes that of their potentials, and spectra wouldn't show it as it stands. Members can differ in their site and coverage, and their own records have the known errors."], "members": [{"member": "HCOOH", "note": "1s of surface O bonded to Si, and to Hf of the species; its sort is unchecked against measurements", "r²SCAN": -1.58, "HSE06": -1.6, "PBEsol": -1.5}, {"member": "H₂", "note": "1s of surface O bonded to Si, and to Hf of the species; its own record has a doubt; its sort is unchecked against measurements", "r²SCAN": -1.19, "HSE06": -1.22, "PBEsol": -1.11}, {"member": "H₂O", "note": "1s of surface O bonded to Si, and to Hf of the species; its sort is unchecked against measurements", "r²SCAN": -1.37, "HSE06": -1.36, "PBEsol": -1.3}, {"member": "H₂O₂", "note": "1s of surface O bonded to Si, and to Hf of the species; its sort is unchecked against measurements", "r²SCAN": -1.54, "HSE06": -1.54, "PBEsol": -1.48}, {"member": "H₂S", "note": "1s of surface O bonded to Si, and to Hf of the species; its sort is unchecked against measurements", "r²SCAN": -1.27, "HSE06": -1.28, "PBEsol": -1.21}, {"member": "MeOH", "note": "1s of surface O bonded to Si, and to Hf of the species; its sort is unchecked against measurements", "r²SCAN": -1.42, "HSE06": -1.43, "PBEsol": -1.36}, {"member": "NH₃", "note": "1s of surface O bonded to Si, and to Hf of the species; its own record has a doubt; its sort is unchecked against measurements", "r²SCAN": -1.22, "HSE06": -1.24, "PBEsol": -1.15}, {"member": "N₂H₄", "note": "1s of surface O bonded to Si, and to Hf of the species; its sort is unchecked against measurements", "r²SCAN": -1.48, "HSE06": -1.49, "PBEsol": -1.41}, {"member": "iPrOH", "note": "1s of surface O bonded to Si, and to Hf of the species; its sort is unchecked against measurements", "r²SCAN": -1.47, "HSE06": -1.48, "PBEsol": -1.41}], "agreement": {"margin": 0.1, "all methods": {"on_each_member's_sign": {"agree": 9, "disagree": 0}, "on_each_pair's_order": {"agree": 22, "disagree": 0, "too_close_to_tell": 14}}, "HSE06 against r²SCAN": {"on_each_member's_sign": {"agree": 9, "disagree": 0}, "on_each_pair's_order": {"agree": 23, "disagree": 0, "too_close_to_tell": 13}, "mean_difference": -0.0111, "mean_absolute_difference_as_percent_of_the_mean_size": 1.0, "mean_absolute_difference_in_changes_between_members_as_percent_of_their_mean_size": 7.9}, "PBEsol against r²SCAN": {"on_each_member's_sign": {"agree": 9, "disagree": 0}, "on_each_pair's_order": {"agree": 22, "disagree": 0, "too_close_to_tell": 14}, "mean_difference": 0.0678, "mean_absolute_difference_as_percent_of_the_mean_size": 4.9, "mean_absolute_difference_in_changes_between_members_as_percent_of_their_mean_size": 5.6}}}]}